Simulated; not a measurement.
{"material": "Fm-3m Au(111) on Pm-3m ScPd₃(111)", "family": "joints between two conductors", "design": {"substrate": "ScPd3", "film": "Au", "fit": 1}, "method": "One abrupt interface between two stoichiometric slabs in vacuum, at 0 K, with the film strained to the substrate. Indices are on the axes of each space group's standard setting. Each crystal was relaxed beforehand in r²SCAN+rVV10 in VASP. The learned potential PET-MAD ranked its faces and endings, and with D3 chose the arrangement, and but for magnetic metals and some other magnets set the film's thinning and inner displacements and each slab's far face, which DFT holds as they are. r²SCAN+rVV10 in our DFT code (PAW, 480 eV, dipole correction) relaxed up to 6 Å on each side of the interface, and the same atoms of each slab alone, for up to three pairs of endings. The values are those of the pair with the highest work of separation less the cost of its two cuts, which is the potential's less what the bare slabs gain in DFT.", "check_against_measurements": {"summary": "The works were compared with published values for 30 pairs. The 6 pairs of solid elements, whose values rest on estimated surface energies, were 0.27 J/m² off (root mean square), but the 24 of a metal on a carbide, nitride or boride, mostly measured as liquid drops and then raised by 28% (the median by which the solid metals' calculated surface energies exceed their liquids' measured surface tensions), were 1.3 J/m² too high on average, and their differences hardly beat predicting none (1.15 against 1.26 J/m²). The work functions of 41 faces, nearly all of elements, were 0.31 eV off, and 0.11 eV too low on average. Works between other compounds, and the distance, are unchecked. About a fifth of the library was added after this comparison: most of its magnets, ordered alloys and semimetals, every crystal of over 24 atoms, and those with Pr, Nd or a noble gas.", "properties": {"work of separation": {"bar": "missed, with an error in a change of 1.18 J/m², against a bar of 0.45 and 1.44 for predicting no change", "least_change_taken_as_resolved": "1.45 J/m²"}, "contact potential": {"bar": "missed, with an error in a change of 0.41 eV, against a bar of 0.30 and 0.82 for predicting no change", "least_change_taken_as_resolved": "0.45 eV"}}}, "warnings": ["Nothing tests how far the two crystals would react in time, or whether this interface could be grown. Other faces, endings or oxygen contents can give very different values."], "substrate": {"formula": "ScPd3", "space_group": "Pm-3m", "lattice_lengths_A": [3.966, 3.966, 3.966], "face": "(111)", "cells_in_the_ending": 1, "outer_planes_before_relaxing": "ScPd₃, ScPd₃ at 2.3 Å", "on_the_relaxed_bare_face": "each element's outermost atom lies at a depth of 0.0 Å for Pd and 0.1 Å for Sc", "bare_work_function_eV": 4.52}, "film": {"formula": "Au", "space_group": "Fm-3m", "lattice_lengths_A": [4.112, 4.112, 4.112], "face": "(111)", "cells_in_the_ending": 1, "outer_planes_before_relaxing": "Au, Au at 2.4 Å", "note": "The lattice lengths are the unstrained crystal's, and the bare levels the strained film's.", "bare_work_function_eV": 5.4}, "fit": "4 cells of Au(111) on 1 of ScPd₃(111), with [1-10] along [10-1], in 27.2 Å² and 44 atoms; the film is strained by −3.5% and −3.5% in the plane and +4.7% along its normal", "values": {"work_of_separation_J_per_m2": 3.16, "shortest_distance_across_A": 2.82, "contact_potential_eV": 0.89}, "standard_errors": {}, "definitions": {"work_of_separation_J_per_m2": "The energy to part the interface into two relaxed slabs, with the film still strained.", "shortest_distance_across_A": "The shortest distance between an atom of the substrate and one of the film.", "contact_potential_eV": "The film's work function less the substrate's, on the bare faces that join."}, "search": ["the learned potential PET-MAD, with D3's dispersion, relaxed 32 placings, and has a work of separation of 3.08 J/m² for this one", "ScPd₃ ends, before relaxing and in one cell of its face, in ScPd₃, ScPd₃ at 2.3 Å"], "other_endings": [], "bonding": "shortest distance across 2.82 Å (Au–Pd, the film's atom first); contacts within 1.17 times their covalent radii and 0.7 Å of both atoms' shortest: Au–Pd 33.0 per nm² at 2.82–2.88 Å, Au–Sc 11.0 per nm² at 2.93 Å", "structure": {"cell_A": [[5.608, 0.0, 0.0], [-2.804, 4.857, 0.0], [0.0, 0.0, 38.4]], "symbols": "Sc Pd Pd Pd Sc Pd Pd Pd Sc Pd Pd Pd Sc Pd Pd Pd Sc Pd Pd Pd Sc Pd Pd Pd Au Au Au Au Au Au Au Au Au Au Au Au Au Au Au Au Au Au Au Au", "substrate_atoms": 24, "positions_from_the_learned_potential_A": [[2.8, 1.62, 7.38], [-1.39, 4.04, 7.31], [-0.0, 1.64, 7.31], [1.38, 4.04, 7.31], [-0.01, 3.24, 9.54], [4.21, 0.81, 9.57], [2.8, 3.24, 9.57], [1.4, 0.81, 9.57], [5.61, -0.0, 11.85], [1.4, 2.43, 11.85], [2.8, -0.0, 11.85], [-1.4, 2.43, 11.85], [2.8, 1.62, 14.14], [-1.4, 4.05, 14.14], [-0.0, 1.62, 14.14], [1.4, 4.05, 14.14], [0.0, 3.23, 16.46], [4.2, 0.81, 16.41], [2.81, 3.23, 16.41], [1.4, 0.81, 16.4], [-2.8, 4.85, 18.61], [1.41, 2.42, 18.69], [2.8, 0.0, 18.69], [4.2, 2.42, 18.69], [1.41, 0.77, 31.09], [0.0, 1.58, 28.53], [2.81, 4.83, 26.03], [1.4, 0.79, 23.54], [-0.0, 1.62, 21.03], [4.21, 0.77, 31.09], [2.81, 1.58, 28.53], [0.0, 4.83, 26.03], [4.21, 0.79, 23.53], [2.8, 1.61, 21.07], [0.0, 3.2, 31.09], [-1.4, 4.01, 28.53], [4.21, 2.4, 26.03], [0.0, 3.22, 23.55], [-1.4, 4.04, 21.03], [2.81, 3.2, 31.09], [1.4, 4.01, 28.53], [1.4, 2.4, 26.03], [2.81, 3.22, 23.54], [1.4, 4.04, 21.03]], "relaxed_positions_A": [[2.8, 1.62, 7.38], [-1.39, 4.04, 7.31], [-0.0, 1.64, 7.31], [1.38, 4.04, 7.31], [-0.01, 3.24, 9.54], [4.21, 0.81, 9.57], [2.8, 3.24, 9.57], [1.4, 0.81, 9.57], [5.61, 0.0, 11.85], [1.4, 2.43, 11.85], [2.8, 0.0, 11.85], [-1.4, 2.43, 11.85], [2.8, 1.62, 14.14], [-1.4, 4.05, 14.14], [0.0, 1.62, 14.14], [1.4, 4.05, 14.14], [0.0, 3.23, 16.43], [4.2, 0.81, 16.42], [2.8, 3.23, 16.42], [1.41, 0.81, 16.42], [-2.8, 4.85, 18.58], [1.41, 2.42, 18.71], [2.8, 0.0, 18.7], [4.2, 2.42, 18.7], [1.38, 0.8, 31.08], [-0.03, 1.6, 28.52], [2.78, 4.85, 26.02], [1.4, 0.79, 23.54], [0.01, 1.61, 21.03], [4.18, 0.8, 31.08], [2.78, 1.6, 28.52], [-0.03, 4.85, 26.02], [4.21, 0.79, 23.54], [2.82, 1.61, 21.08], [-0.03, 3.22, 31.08], [-1.43, 4.03, 28.52], [4.18, 2.42, 26.02], [-0.0, 3.22, 23.56], [-1.39, 4.04, 21.02], [2.78, 3.22, 31.08], [1.37, 4.03, 28.52], [1.37, 2.42, 26.02], [2.8, 3.23, 23.54], [1.41, 4.04, 21.03]], "largest_force_eV_per_A": 0.018}, "run_times": ["structure search with the learned potential PET-MAD and D3 (44 atoms): 101 s on 16 vCPUs (AMD EPYC).", "r²SCAN+rVV10 relaxation of a slab in our DFT code, 3 runs (20 to 44 atoms): 37 to 176 s each on 16 vCPUs (AMD EPYC, Intel Xeon).", "r²SCAN+rVV10 single point of a slab in our DFT code, 3 runs (20 to 44 atoms): 26 to 257 s each on 16 vCPUs (AMD EPYC, Intel Xeon)."]}